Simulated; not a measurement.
{"formula": "Ba5In4Sb6", "space_group": "Pmmn", "property": "Mössbauer parameters", "of": {"nucleus": "121Sb"}, "method": {"name": "r²SCAN+rVV10", "program": "dft", "known_error": "In our tests its isomer shifts missed 16 measured ones by 0.5 mm/s on average, and its quadrupole couplings missed 83 measured ones of various elements, three of them Sb's, by 10% in the median."}, "notes": ["The parameters are for atoms at rest. Velocities are for the γ ray of 37.13 keV. The coupling is eQVzz, for the ground level's tabulated quadrupole moment Q of −543 mb (Stone, IAEA, INDC(NDS)-0833, 2021). A site's number counts its element's sites in the structure's order.", "The isomer shift is against InSb, from the density at the nucleus by a straight line that is fitted to the measured shifts of 16 sites. In our tests that line put InSb itself at +0.47 mm/s, and not at zero. How well it ranks similar crystals hasn't been tested.", "Spin–orbit coupling is left out, which can move the gradients at and beside In and Sb. In our tests it moved some heavy elements' by next to nothing, and Bi's in Bi₂Se₃ by over half.", "Where the asymmetry is near 1, the signs and Vzz's axis say little.", "The remaining notes are on the crystal's structure and ground state.", "Without spin–orbit coupling, a narrow gap in r²SCAN+rVV10 of a compound of Sb, Te, Hg or Tl can be too wide as well as too narrow."], "values": {"sites": {"Sb1": {"isomer_shift_mm_per_s": 0.48, "quadrupole_coupling_mm_per_s": 10.13, "Vzz_1e21_V_per_m2": -23.1, "asymmetry": 0.54, "Vzz_axis": "at 86° to its shortest bond (to In)"}, "Sb2": {"isomer_shift_mm_per_s": 0.6, "quadrupole_coupling_mm_per_s": 9.48, "Vzz_1e21_V_per_m2": -21.6, "asymmetry": 0.91, "Vzz_axis": "at 90° to its shortest bond (to In)"}, "Sb3": {"isomer_shift_mm_per_s": 0.58, "quadrupole_coupling_mm_per_s": 9.43, "Vzz_1e21_V_per_m2": -21.5, "asymmetry": 0.6, "Vzz_axis": "at 88° to its shortest bond (to In)"}, "Sb4": {"isomer_shift_mm_per_s": 0.48, "quadrupole_coupling_mm_per_s": 10.5, "Vzz_1e21_V_per_m2": -23.9, "asymmetry": 0.82, "Vzz_axis": "at 87° to its shortest bond (to In)"}}, "mean_isomer_shift_mm_per_s": 0.54}, "structure": {"origin_choice": 2, "cell": {"a": 14.35, "b": 18.44, "c": 8.311}, "sites": [["Ba", "2a", 0.25, 0.25, 0.0721], ["Ba", "2b", 0.25, 0.75, 0.7067], ["Ba", "4e", 0.25, 0.0022, 0.7392], ["Ba", "4f", 0.6004, 0.25, 0.736], ["Ba", "8g", 0.0867, 0.5007, 0.2401], ["In", "8g", 0.0654, 0.6691, 0.8982], ["In", "8g", 0.0954, 0.1722, 0.5667], ["Sb", "4e", 0.25, 0.1167, 0.398], ["Sb", "4e", 0.25, 0.6256, 0.0561], ["Sb", "8g", 0.0782, 0.6172, 0.5766], ["Sb", "8g", 0.0855, 0.1206, 0.9057]], "relaxed_in": "r²SCAN+rVV10", "starting_structure": "a measured one from the Crystallography Open Database"}, "ground_state": {"method": "r²SCAN+rVV10", "program": "dft", "energy_above_hull_meV_per_atom": 0, "magnetic_order": "none"}, "notes_on_the_results": {"notes": ["By Löwdin's projections, Sb1's valence shell holds 1.50 s and 3.76 p electrons, of which the p orbital along the axis of Vzz holds 1.44 electrons, and the two across it 1.16 each on average; Sb2's valence shell holds 1.53 s and 3.77 p electrons, of which the p orbital along the axis of Vzz holds 1.41 electrons, and the two across it 1.18 each on average; Sb4's valence shell holds 1.52 s and 3.76 p electrons, of which the p orbital along the axis of Vzz holds 1.44 electrons, and the two across it 1.16 each on average. These counts move charge from anions to cations, so they compare only between sites with like neighbours, and to about 0.03 electron. In our tests such counts followed large changes of a gradient, but not always those of about 10%. In a few test crystals an s electron was worth about −19 mm/s of shift, and a p electron +1."]}, "run_times": {"this_property": ["r²SCAN+rVV10 single point with electric field gradients (60 atoms, 24 k-points): 3.0 min on 16 vCPUs (Intel Xeon).", "r²SCAN+rVV10 single point (60 atoms, 24 k-points): 4.0 min on 16 vCPUs (Intel Xeon).", "Together these used 1.9 vCPU-hours."]}}